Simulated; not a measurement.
{"formula": "CaZn3F8", "space_group": "Cm", "property": "band gap", "method": {"name": "HSE06, without phonons or spin–orbit coupling, but for the values that name the coupling", "program": "dft"}, "notes": ["Coordinates of k are in the reciprocal axes of the conventional cell."], "structure": {"cell": {"a": 12.441, "b": 3.9, "c": 6.498, "beta": 95.26}, "sites": [["Ca", "2a", 0, 0, 0], ["Zn", "2a", 0.1715, 0, 0.5673], ["Zn", "2a", 0.282, 0, 0.1366], ["Zn", "2a", 0.4728, 0, 0.5203], ["F", "2a", 0.1365, 0, 0.2487], ["F", "2a", 0.1794, 0, 0.8729], ["F", "2a", 0.3141, 0, 0.462], ["F", "2a", 0.4589, 0, 0.2098], ["F", "2a", 0.4603, 0, 0.8263], ["F", "2a", 0.6403, 0, 0.5563], ["F", "2a", 0.819, 0, 0.0864], ["F", "2a", 0.9989, 0, 0.5697]], "relaxed_in": "r²SCAN", "starting_structure": "a calculated one from the Alexandria database"}, "values": {"band_gap_eV": 6.41, "gap_type": "indirect", "valence_top_at": "zone-boundary point k = (0.5, 0.5, −0.5)", "conduction_bottom_at": "Γ", "least_direct_gap_eV": 7.2, "least_direct_gap_at": "Γ", "band_gap_with_spin_orbit_eV": 6.4}, "ground_state": {"method": "r²SCAN", "program": "dft", "energy_above_hull_meV_per_atom": 58, "band_gap_eV": 4.64, "magnetic_order": "none"}, "notes_on_the_results": {"notes": ["The gap with spin–orbit coupling is HSE06's, less the 0.01 eV that the coupling takes from the gap in r²SCAN on this structure."], "on_the_method": {"known_error": "In our tests on 19 halides to which it gave over 6 eV, HSE06 was 2 eV narrower than the measured gap on average."}}, "run_times": {"this_property": ["HSE06 single point with band energies (12 atoms, 36 k-points, bands at 4 k-points): 19 s on 16 vCPUs (AMD EPYC).", "r²SCAN+SOC single point with band energies (12 atoms, 60 k-points, with a search for the band edges over many further k-points): 30 s on 16 vCPUs (AMD EPYC).", "Together these used 13 vCPU-minutes.", "Of these, the runs added for a study of the band edges with spin–orbit coupling (methods run: r²SCAN+SOC) used 8.0 vCPU-minutes.", "A calculation may also rest on runs that weren't added for it."]}}